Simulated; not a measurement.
{"formula": "MgZnSn2As4", "space_group": "I-4", "property": "point defect", "of": {"defect": "Mg on Zn's site"}, "method": {"name": "DD-RSH-CAM supercell at one k-point, with the atoms held where r²SCAN+rVV10 left them after a search in PBEsol, and corrected for its size", "program": "VASP 6.6.1, with our DFT code for the band gap and the permittivities, and pydefect 0.10.1 for the correction", "known_error": "This sort of defect wasn't checked systematically, but donors' levels deeper than 0.1 eV were 0.4 eV from measured ones on average, and anion vacancies' 0.2 eV."}, "notes": ["Charges from +2 to −2 were calculated, in a supercell of 48 atoms whose images lie 11.1 Å apart. There, at one mean-value k-point, away from Γ, VASP relaxed twelve defect structures with PBEsol, and then, with r²SCAN+rVV10, the best at each charge that the defect held. A relaxation stops, often at its first step in the second functional, once it is predicted to gain under 4 meV more in the first or 8 meV in the second, and that gain is counted. One that runs out of steps may have up to 50 meV left. The size correction (after Kumagai and Oba) uses a static permittivity of 13.6 to 14.1 by axis.", "An electron that might trap itself beside it wasn't sought. Only the nearest neighbours are listed, so longer bonds may be left out."], "caution": "The crystal's structure or ground state is in some doubt; see the notes after the results.", "values": {"host_band_gap_eV": 1.11, "stable_charges": [0], "transition_levels": []}, "structure": {"cell": {"a": 5.942, "c": 11.848}, "sites": [["Mg", "2a", 0, 0, 0], ["Zn", "2c", 0, 0.5, 0.25], ["Sn", "2b", 0, 0, 0.5], ["Sn", "2d", 0, 0.5, 0.75], ["As", "8g", 0.2376, 0.2593, 0.1288]], "relaxed_in": "r²SCAN+rVV10", "starting_structure": "a calculated one from the Open Quantum Materials Database"}, "ground_state": {"method": "r²SCAN+rVV10", "program": "our DFT code", "energy_above_hull_meV_per_atom": 8, "magnetic_order": "none"}, "notes_on_the_results": {"notes": ["VASP then ran DD-RSH-CAM on one of the defect's structures and on the perfect cell, with the atoms held. Those are the states that were stable in r²SCAN or might become so, and the hybrid hasn't tested any other charge. The valence-band top is the perfect cell's highest level, moved by r²SCAN's step from its k-point to the true top, and the gap of 1.1 eV is DD-RSH-CAM's by our DFT code. These values leave out spin–orbit coupling, which narrows the ground state's gap by 0.08 eV. DD-RSH-CAM's share of exact exchange falls from 100% at short range to 9% at long range, which is the inverse of the crystal's electronic permittivity, and is half way between at 0.4 Å.", "The defect is neutral at every Fermi level, with no level found in the gap. No positive state was found to be stable in the gap. No negative state was found to be stable in the gap.", "Counting from the valence-band top, the study from r²SCAN+rVV10's energies, in HSE06's gap of 1.0 eV, has no level in the gap.", "At a charge of 0, it has 4 As at 2.59 Å, where Zn had 4 As at 2.47 Å.", "The remaining notes are on the crystal's structure and ground state.", "At its size, the gap in r²SCAN+rVV10 is typically 20 to 40% too narrow, by our tests, and can be under half the real one."]}, "run_times": {"this_property": ["Our DFT code, r²SCAN DFPT permittivity and Born charges with their ground state (8 atoms, 200 k-points, further k-points of its own for the field's response): 70 s on 16 vCPUs (AMD EPYC).", "Our DFT code, RPA@r²SCAN dielectric matrix at one q-point with its ground state (8 atoms, 4 k-points, 873 empty bands, 150 eV screening cutoff): 25 s on 16 vCPUs (AMD EPYC).", "Our DFT code, DD-RSH-CAM single point (8 atoms, 75 k-points): 84 s on 16 vCPUs (AMD EPYC).", "Our DFT code, DD-RSH-CAM's screened stand-in single point with band energies (8 atoms, 75 k-points, bands at 1 k-point): 61 s on 16 vCPUs (AMD EPYC).", "Our DFT code, r²SCAN single point, 2 runs (8 atoms): 8 s (4×4×4 k-mesh) and 13 s (200 k-points) on 4 vCPUs.", "Our DFT code, r²SCAN single point with band energies, 3 runs (8 atoms): from 9 s (5×5×5 k-mesh, bands at 4 k-points) to 29 s (128 k-points, bands at 97 k-points) on 4 vCPUs (AMD EPYC), summing to 49 s.", "Our DFT code, HSE06 single point with band energies (8 atoms, 75 k-points, bands at 1 k-point): 51 s on 16 vCPUs (AMD EPYC).", "Our DFT code, r²SCAN DFPT Γ-point phonons, permittivity and Born charges with their ground state (8 atoms, 200 k-points, further k-points of its own for the field's response): 2.3 min on 16 vCPUs (AMD EPYC).", "pydefect, finite-size charge corrections, 11 runs: 2 s each on 4 vCPUs (AMD EPYC), summing to 22 s.", "Its runs, timed or not, include those on the perfect crystal, and the semilocal search for the defect's structures."]}}